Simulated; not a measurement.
{"formula": "Nb2Co3Ir3", "space_group": "Pmmm", "property": "plasma frequency and Fermi velocity", "method": {"name": "r²SCAN", "program": "The DFT code and BoltzTraP2 26.3.1", "known_error": "In our tests on 28 metals, its plasma frequencies missed the measured ones by 13% in the median and were mostly too high, most of all in the magnets Fe and FeSn, at 1.7 and 2.6 times the measured."}, "notes": ["BoltzTraP2 interpolated the bands from 425 irreducible k-points. The sums over the Fermi surface are at 300 K, without spin–orbit coupling. The plasma frequency is Drude's, unscreened. All electrons are taken to have one mean free path λ, which isn't calculated. Correlations that make electrons heavier are left out.", "These are the figures of the magnetic order that is given, and can change much with that order.", "The remaining notes are on the crystal's structure and ground state.", "r²SCAN puts the magnetic metals Cr, Fe and Co too low in energy beside many of their compounds, so one that has been made can seem unstable, most of all where that element is among its competing phases.", "r²SCAN can give a metal moments that are too large, or that the real one lacks, and can choose the wrong order."], "caution": "The crystal's structure or ground state is in some doubt; see the notes after the results.", "values": {"plasma_frequency_eV": 3.37, "rms_fermi_velocity_1e5_m_per_s": 3.2, "resistivity_times_mean_free_path_1e-16_ohm_m2": 15.5, "lowest_plasma_frequency_eV": 2.86, "highest_plasma_frequency_eV": 4.14, "resistivity_times_mean_free_path_along_best_axis_1e-16_ohm_m2": 9.62, "resistivity_times_mean_free_path_along_worst_axis_1e-16_ohm_m2": 24.3}, "structure": {"cell": {"a": 3.737, "b": 3.845, "c": 7.565}, "sites": [["Nb", "2q", 0, 0, 0.2416], ["Co", "1b", 0.5, 0, 0], ["Co", "1e", 0, 0.5, 0], ["Co", "1g", 0, 0.5, 0.5], ["Ir", "1d", 0.5, 0, 0.5], ["Ir", "2t", 0.5, 0.5, 0.2412]], "relaxed_in": "r²SCAN", "starting_structure": "a calculated one from the Alexandria database"}, "ground_state": {"method": "r²SCAN", "program": "dft", "energy_above_hull_meV_per_atom": 43, "magnetic_order": "antiferromagnetic"}, "notes_on_the_results": {"notes": ["The plasma frequency is 4.14 eV along a, 2.96 along c and 2.86 along b, with a root mean square of 3.37. On their own k-mesh, these sums have 0.58 states per eV and atom at the Fermi level.", "The resistivity times λ is 9.62 × 10⁻¹⁶ Ω m² along a, 20.6 along c and 24.3 along b, with a harmonic mean of 15.5.", "The remaining notes are on the crystal's structure and ground state.", "In its magnetic order, a distortion shifts atoms by up to 0.02 Å, which is averaged out in the structure that is given."]}, "run_times": {"this_property": ["r²SCAN single point with band energies, 6 runs (16 atoms, 400 k-points, spin-polarised): from 69 s (bands at 175 k-points) to 2.6 min (bands at 320 k-points) on 16 vCPUs (AMD EPYC), summing to 11 min.", "BoltzTraP2, band interpolation and Boltzmann transport, 3 runs (16 atoms, 24 bands): from 6 s (72 irreducible k-points) to 7 s (425 irreducible k-points) on 4 vCPUs (AMD EPYC), summing to 19 s.", "Together these used 3.0 vCPU-hours."]}}